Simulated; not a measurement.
{"formula": "Ca2H3B5O11", "space_group": "C2", "property": "orbital make-up of the electronic states", "method": {"name": "r²SCAN, with Löwdin's projections of the states", "program": "our DFT code", "known_error": "In our tests on 61 crystals, our DFT code and VASP agreed within 0.05 eV on a centre and 1 point on a share nine times in ten, but another choice of orbitals often changes a share by 10 to 60% of itself, and typically moves a centre by 0.1 eV, or by 0.3 for an early metal's d and 0.7 for a metal's p."}, "notes": ["Our DFT code projects the states on free atoms' orbitals, made orthogonal by Löwdin's method, and our own script averages over energy, so counts and shares are approximate.", "A shell's centre is the mean energy of the middle 80% of its filled states, over all its element's atoms, and its marks are the means around their 10% and 90% points. Its count includes its share of the bonds, so a formally empty shell has one too.", "What a shell has below the lowest energy that is counted, as in the 2s bands of N, O and F, is left out, so its count can be short.", "Energies are from the valence-band top, and states are counted down to −12 eV. A shell may have gaps between its marks, so its centre is a mean and needn't be a level. Weight in a distant band can pull a mark far out, and the centre too.", "The shares of the highest filled and the lowest empty state are means over any states that are degenerate with them. Those within 0.3 eV can differ, since a flatter band nearby can outweigh that state.", "The empty d shell of Ca is projected on for the shares, and not for the counts.", "The d shell of Ca is wide enough to take in part of the neighbours' states, so its weight in the filled states can be too high.", "The remaining notes are on the crystal's structure and ground state.", "The gap in r²SCAN is typically 20 to 30% too narrow, by our tests."], "caution": "Some of these results are doubtful; see the notes after them.", "values": {"filled_shells": {"H 1s": {"electrons_per_atom": 0.3, "centre_eV": -5.53, "lower_mark_eV": -6.4, "upper_mark_eV": -3.4}, "B 2p": {"electrons_per_atom": 1.1, "centre_eV": -5.15, "lower_mark_eV": -7.6, "upper_mark_eV": -2.4}, "O 2p": {"electrons_per_atom": 5.0, "centre_eV": -2.86, "lower_mark_eV": -6.9, "upper_mark_eV": -0.5}}, "shares_within_0.3_eV_of_the_valence_band_top_percent": {"O 2p": 97, "Ca 3d": 1, "B 2p": 1, "the rest": 1}, "shares_within_0.3_eV_of_the_conduction_band_bottom_percent": {"H 1s": 15, "Ca 3d": 8, "O 2p": 5, "B 2p": 2, "the rest": 70}, "shares_of_the_highest_filled_state_percent": {"O 2p": 98, "Ca 3d": 1, "B 2p": 1, "the rest": 1}, "shares_of_the_lowest_empty_state_percent": {"H 1s": 14, "Ca 3d": 7, "O 2p": 3, "B 2p": 1, "the rest": 74}}, "structure": {"cell": {"a": 10.096, "b": 7.736, "c": 6.181, "beta": 126.83}, "sites": [["Ca", "4c", 0.2108, 0, 0.9283], ["H", "2a", 0, 0.7306, 0], ["H", "4c", 0.0027, 0.6964, 0.2802], ["B", "2b", 0, 0.3835, 0.5], ["B", "4c", 0.0708, 0.2081, 0.2514], ["B", "4c", 0.23, 0.4679, 0.4787], ["O", "2a", 0, 0.1169, 0], ["O", "4c", 0.0575, 0.289, 0.7445], ["O", "4c", 0.0782, 0.7278, 0.9075], ["O", "4c", 0.1466, 0.0741, 0.468], ["O", "4c", 0.1436, 0.496, 0.5812], ["O", "4c", 0.1944, 0.3366, 0.3036]], "relaxed_in": "r²SCAN", "starting_structure": "a calculated one from the Open Quantum Materials Database"}, "ground_state": {"method": "r²SCAN", "program": "our DFT code", "energy_above_hull_meV_per_atom": 5, "magnetic_order": "none"}, "notes_on_the_results": {"notes": ["The rest of the states lies in shells that aren't named, such as most elements' outer s, or in no orbital, as between the atoms. At the conduction-band bottom it is so large that the named shells are a poor description. Most metals' empty p shells aren't projected on, so their neighbours' counts and shares take in part of that weight."]}, "run_times": {"this_property": ["Our DFT code, r²SCAN single point with density of states, 2 runs (21 atoms, 5×5×5 k-mesh, 1,100-point k-mesh for the density of states): 32 to 97 s each on 16 vCPUs.", "Of these, the runs added for the analysis of the shells (methods run: r²SCAN) used 26 vCPU-minutes.", "Of these, the runs added for the analysis of the band edges (methods run: r²SCAN) used 8.5 vCPU-minutes.", "A calculation may also rest on runs that weren't added for it."]}}